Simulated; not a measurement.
{"series": "CHCHO* → CHCO* + H*, on the clean faces of conductors", "what_changes": "the face", "about": "These values are gathered from the members' own records, and the series may have further members that aren't given here. A pair of members is compared in the methods that have both. The methods disagree on it if two put it in opposite orders, each by more than any stated margin, and it's otherwise too close to tell if one is within that margin. Signs are counted likewise. A percentage is null where the mean size is within the margin. Agreement between methods doesn't show that they're right.", "quantities": [{"quantity": "the reaction's energy, in eV", "methods_and_checks": ["Plane-wave PAW DFT. rev-vdW-DF2 made the structures and vibrations, from starts that learned potentials proposed, and r²SCAN+rVV10, optB88-vdW and RPBE are single points on those structures. optB88-vdW is close kin to rev-vdW-DF2, so their agreement shows little, and RPBE has no dispersion, so it binds large fragments too weakly. A star marks what is adsorbed. Each fragment is alone in its cell on a clean face, where a film that grows is crowded and rough. Energies are electronic, with no zero-point energy unless they say so. Against 9 binding energies of H, O and small molecules on Ru, Rh and Ir, derived from measurements, the mean absolute error was 0.33 eV (29% of the mean size) in rev-vdW-DF2, 0.49 (43%) in r²SCAN+rVV10, 0.33 (29%) in optB88-vdW and 0.29 (25%) in RPBE. In rev-vdW-DF2, all of them were too strong. RPBE's error is mostly that of NH₃ and two alkanes, which it binds too weakly or not at all. In rev-vdW-DF2, 7 differences between them of over 0.2 eV (0.61 on average) were 25% off, and 100% had the right sign. So rev-vdW-DF2 missed our pass mark (0.2 eV and 25%, with differences under 50% off and 85% right in sign). Trends between faces are barely tested. No measured case had a halogen, a precursor or a large ligand, or was on Mo or a compound."], "members": [{"member": "Cu(111)", "rev-vdW-DF2": 0.23, "r²SCAN+rVV10": 0.22, "optB88-vdW": 0.25, "RPBE": 0.07}, {"member": "Ir(100)", "rev-vdW-DF2": -0.21, "r²SCAN+rVV10": -0.15, "optB88-vdW": -0.16, "RPBE": -0.39}, {"member": "Mo(111)", "rev-vdW-DF2": -0.5, "r²SCAN+rVV10": -0.61, "optB88-vdW": -0.28, "RPBE": -0.21}, {"member": "Rh(100)", "rev-vdW-DF2": -0.13, "r²SCAN+rVV10": -0.09, "optB88-vdW": -0.07, "RPBE": -0.27}, {"member": "Rh(211)", "rev-vdW-DF2": -0.62, "r²SCAN+rVV10": -0.82, "optB88-vdW": -0.46, "RPBE": -0.29}, {"member": "W(110)", "rev-vdW-DF2": -0.58, "r²SCAN+rVV10": -0.66, "optB88-vdW": -0.54, "RPBE": -0.69}], "agreement": {"margin": 0.05, "all methods but RPBE": {"on_each_member's_sign": {"agree": 6, "disagree": 0}, "on_each_pair's_order": {"agree": 13, "disagree": 1, "too_close_to_tell": 1}}, "all methods": {"on_each_member's_sign": {"agree": 6, "disagree": 0}, "on_each_pair's_order": {"agree": 9, "disagree": 4, "too_close_to_tell": 2}}, "r²SCAN+rVV10 against rev-vdW-DF2": {"on_each_member's_sign": {"agree": 6, "disagree": 0}, "on_each_pair's_order": {"agree": 13, "disagree": 0, "too_close_to_tell": 2}, "mean_difference": -0.05, "mean_absolute_difference_as_percent_of_the_mean_size": 22.0, "mean_absolute_difference_in_changes_between_members_as_percent_of_their_mean_size": 30.9}, "optB88-vdW against rev-vdW-DF2": {"on_each_member's_sign": {"agree": 6, "disagree": 0}, "on_each_pair's_order": {"agree": 14, "disagree": 0, "too_close_to_tell": 1}, "mean_difference": 0.0917, "mean_absolute_difference_as_percent_of_the_mean_size": 24.2, "mean_absolute_difference_in_changes_between_members_as_percent_of_their_mean_size": 23.3}, "RPBE against rev-vdW-DF2": {"on_each_member's_sign": {"agree": 6, "disagree": 0}, "on_each_pair's_order": {"agree": 10, "disagree": 3, "too_close_to_tell": 2}, "mean_difference": 0.005, "mean_absolute_difference_as_percent_of_the_mean_size": 53.3, "mean_absolute_difference_in_changes_between_members_as_percent_of_their_mean_size": 66.7}}}, {"quantity": "the barrier, as the rise from the reactants to the highest of them, the top and the products, in eV", "methods_and_checks": ["Plane-wave PAW DFT. rev-vdW-DF2 made the structures and vibrations, from starts that learned potentials proposed, and r²SCAN+rVV10, optB88-vdW and RPBE are single points on those structures. optB88-vdW is close kin to rev-vdW-DF2, so their agreement shows little, and RPBE has no dispersion, so it binds large fragments too weakly. A star marks what is adsorbed. Each fragment is alone in its cell on a clean face, where a film that grows is crowded and rough. Energies are electronic, with no zero-point energy unless they say so. Against 15 barriers of small molecules on Ru, Rh, Ir and NiAl, derived from measurements (three are those of functionals that match molecular beams, one of them RPBE), the mean absolute error was 0.41 eV (46% of the mean size) in rev-vdW-DF2, 0.50 (55%) in r²SCAN+rVV10, 0.35 (39%) in optB88-vdW and 0.16 (18%) in RPBE. On average rev-vdW-DF2 put the 7 from the gas 0.56 eV (77%) too low, the 5 splittings on the surface 0.29 eV (31%) too low and the 3 recombinations 0.28 eV (22%) too high. In rev-vdW-DF2, 29 differences between them of over 0.2 eV (0.87 on average) were 58% off, and 86% had the right sign. So rev-vdW-DF2 missed our pass mark (0.2 eV and 25%, with differences under 50% off and 85% right in sign). RPBE met it. Trends between faces are barely tested. No measured case had a halogen, a precursor or a large ligand, or was on Mo or a silicide."], "members": [{"member": "Cu(111)", "rev-vdW-DF2": 0.98, "r²SCAN+rVV10": 1.04, "optB88-vdW": 1.05, "RPBE": 0.86}, {"member": "Ir(100)", "note": "The saddle's mode hardly changes the reacting C–H distance, so it's mainly another motion, such as a turn, a slide or an approach to the slab. On a rigid slab the saddle has no imaginary mode, so its lowest one is left out of the rates.", "rev-vdW-DF2": 0.59, "r²SCAN+rVV10": 0.69, "optB88-vdW": 0.63, "RPBE": 0.5}, {"member": "Mo(111)", "rev-vdW-DF2": 0.45, "r²SCAN+rVV10": 0.41, "optB88-vdW": 0.7, "RPBE": 0.77}, {"member": "Rh(100)", "rev-vdW-DF2": 0.63, "r²SCAN+rVV10": 0.67, "optB88-vdW": 0.72, "RPBE": 0.58}, {"member": "Rh(211)", "rev-vdW-DF2": 0.81, "r²SCAN+rVV10": 0.72, "optB88-vdW": 0.97, "RPBE": 1.16}, {"member": "W(110)", "rev-vdW-DF2": 0.57, "r²SCAN+rVV10": 0.61, "optB88-vdW": 0.61, "RPBE": 0.51}], "agreement": {"margin": 0.05, "all methods but RPBE": {"on_each_member's_sign": {"agree": 6, "disagree": 0}, "on_each_pair's_order": {"agree": 8, "disagree": 2, "too_close_to_tell": 5}}, "all methods": {"on_each_member's_sign": {"agree": 6, "disagree": 0}, "on_each_pair's_order": {"agree": 7, "disagree": 4, "too_close_to_tell": 4}}, "r²SCAN+rVV10 against rev-vdW-DF2": {"on_each_member's_sign": {"agree": 6, "disagree": 0}, "on_each_pair's_order": {"agree": 11, "disagree": 0, "too_close_to_tell": 4}, "mean_difference": 0.0183, "mean_absolute_difference_as_percent_of_the_mean_size": 9.2, "mean_absolute_difference_in_changes_between_members_as_percent_of_their_mean_size": 36.7}, "optB88-vdW against rev-vdW-DF2": {"on_each_member's_sign": {"agree": 6, "disagree": 0}, "on_each_pair's_order": {"agree": 10, "disagree": 2, "too_close_to_tell": 3}, "mean_difference": 0.108, "mean_absolute_difference_as_percent_of_the_mean_size": 16.1, "mean_absolute_difference_in_changes_between_members_as_percent_of_their_mean_size": 41.9}, "RPBE against rev-vdW-DF2": {"on_each_member's_sign": {"agree": 6, "disagree": 0}, "on_each_pair's_order": {"agree": 9, "disagree": 4, "too_close_to_tell": 2}, "mean_difference": 0.0583, "mean_absolute_difference_as_percent_of_the_mean_size": 24.6, "mean_absolute_difference_in_changes_between_members_as_percent_of_their_mean_size": 105.3}}}]}